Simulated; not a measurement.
{"formula": "NaLi2CuBr4", "space_group": "I-42m", "property": "point defect", "of": {"defect": "interstitial H"}, "method": {"name": "r²SCAN+rVV10 supercell at one k-point, searched from several starting structures in PBEsol, corrected for its size, and set against HSE06's band edges", "program": "VASP 6.6.1, with our DFT code for the band edges and the permittivity, and pydefect 0.10.1 for the correction", "known_error": "Hydrogen's levels were 0.07 eV from measured ones on average in eight semiconductors, though in wide gaps it came out deep where a shallow state is also seen; formation energies were 0.5 eV off for Schottky and Frenkel pairs, nearly all in halides, and a like calculation of neutral oxygen vacancies was 0.8 eV off."}, "notes": ["Charges from +1 to −1 were calculated, in a supercell of 48 atoms whose images lie 11.1 Å apart. There, at one mean-value k-point, away from Γ, VASP relaxed eleven defect structures with PBEsol, and then, with r²SCAN+rVV10, the best at each charge that the defect held. A relaxation stops, often at its first step in the second functional, once it is predicted to gain under 4 meV more in the first or 8 meV in the second, and that gain is counted. One that runs out of steps may have up to 50 meV left. The size correction (after Kumagai and Oba) uses a static permittivity of 4.7.", "The remaining notes are on the crystal's structure and ground state.", "r²SCAN binds monovalent Cu in halides too weakly against divalent Cu and the metal, by 0.3 to 0.5 eV for each Cu atom in our tests against measurement. So it makes the real CuCl, CuBr and CuI unstable, and halides with less Cu too stable.", "r²SCAN+rVV10 puts Cu's and Ag's filled d levels too high, so such a compound's gap is typically 1 to 2 eV too narrow, and can close."], "caution": "Some of these results are doubtful; see the notes after them.", "values": {"host_band_gap_eV": 4.03, "stable_charges": [1, 0, -1], "transition_levels": [{"charges": "+1/0", "above_valence_band_eV": 0.99, "below_conduction_band_eV": 3.04}, {"charges": "0/-1", "above_valence_band_eV": 1.78, "below_conduction_band_eV": 2.25}], "formation_energy_with_fermi_level_at_valence_band_top_eV": {"+1": 0.91, "0": 1.9, "-1": 3.68}, "formation_energy_with_fermi_level_in_mid_gap_eV": 1.66, "growth_for_these_energies": {"favours_the_defect": "most", "chemical_potentials_from_elements_at_0_K_eV": {"H": -0.71}, "in_equilibrium_with": ["H₂ gas at 1000 K and 1 bar"]}, "unpaired_electrons": {"+1": 0, "0": 1, "-1": 0}, "capture_of_a_carrier": {"charge_before": 0, "captures": "electron", "zero_phonon_line_eV": 2.25, "relaxation_energy_eV": 1.31, "mean_phonon_energy_meV": 45, "huang_rhys_factor": null, "classical_barrier_to_nonradiative_capture_eV": 0.17, "emission_peak_if_radiative_eV": 0.95, "emission_width_at_300_K_eV": 0.68}}, "structure": {"cell": {"a": 6.039, "c": 11.353}, "sites": [["Na", "2a", 0, 0, 0], ["Li", "4d", 0, 0.5, 0.25], ["Cu", "2b", 0, 0, 0.5], ["Br", "8i", 0.2263, 0.2263, 0.3675]], "relaxed_in": "r²SCAN+rVV10", "starting_structure": "a calculated one from the Alexandria database"}, "ground_state": {"method": "r²SCAN+rVV10", "program": "our DFT code", "energy_above_hull_meV_per_atom": 66, "magnetic_order": "none"}, "notes_on_the_results": {"notes": ["Aligned by the mean electrostatic potential, HSE06's valence-band top lies 1.13 eV below r²SCAN+rVV10's, and its conduction-band bottom 0.26 eV above r²SCAN+rVV10's, whose gap is 2.64 eV with the supercell's settings. Unless it is said below, a deep level stays put while those edges move, so its depth changes by that edge's shift.", "At a charge of +1, it has 1 Br at 1.56 Å and 1 Cu at 1.72 Å. At a charge of 0, with one unpaired electron and 54% of the atoms' spin on one Cu, it has 1 Cu at 1.56 Å. At a charge of −1, it has 1 Cu at 1.51 Å, and one Cu atom has moved 1.3 Å towards it.", "At a charge of 0 the defect can capture an electron from the conduction-band bottom, which frees 2.25 eV. The atoms then move, by 10.6 amu^½ Å in mass-weighted distance, and give 1.31 eV to phonons, so the emission peaks at 0.95 eV. Of that relaxation, 0.25 eV is the correction for the cell's size, mostly for the ions' polarisation beyond it. The motion and its forces are only those within the cell. By the forces that set off that motion, the phonons' mean energy is 45 meV, and so the Huang–Rhys factor is 29. That makes the band 0.57 eV wide at half its height in the cold, and 0.68 eV at 300 K. The two states' parabolas cross 0.17 eV up, which is the classical barrier to capture without light. Any error in HSE06's gap passes into these energies. Stiff modes rule the phonons' mean energy, and far softer ones the atoms' motion, so that Huang–Rhys factor can't be trusted. In our tests in GaN, this method's emission peaks were 0.15 to 0.9 eV too low.", "At a charge of +1 at least one starting structure didn't settle, or rearranged the whole cell, and is left out.", "H₂ is taken as no richer than at 1000 K and 1 bar, and all else is at 0 K. Steam and hydrogen's other gaseous compounds are counted only as solids at 0 K, so in a crystal that hydrogen reduces easily the true formation energy is higher. With the Fermi level less than 0.35 eV below the conduction-band bottom its energy is below zero, so it would form until it had pushed the Fermi level back.", "The level (+1/0) lies inside r²SCAN's own valence band, and would leave the gap if it moved with that edge to HSE06's. Only its likeliest places were calculated, so a lower one may have been missed. Only the nearest neighbours are listed, so longer bonds may be left out. HSE06 often makes so wide a gap too narrow, by a few tenths of an eV or, in the widest, by over 2 eV, so levels may lie further from one edge or both than is given, and one just inside the true gap may be missed. The edges' error also passes into the formation energies of charged states, and of those with a shallow or localised carrier."]}, "run_times": {"this_property": ["Our DFT code, r²SCAN single point, 2 runs (8 atoms): 10 s (75 k-points) and 13 s (200 k-points) on 4 vCPUs (Intel Xeon).", "Our DFT code, r²SCAN single point with band energies, 3 runs (8 atoms): from 11 s (75 k-points, bands at 3 k-points) to 16 s (75 k-points, bands at 49 k-points) on 4 vCPUs (Intel Xeon), summing to 40 s.", "Our DFT code, HSE06 single point (8 atoms, 75 k-points): 33 s on 16 vCPUs (Intel Xeon).", "Our DFT code, r²SCAN DFPT Γ-point phonons, permittivity and Born charges with their ground state (8 atoms, 75 k-points, further k-points of its own for the field's response): 25 s on 16 vCPUs (Intel Xeon).", "pydefect, finite-size charge corrections, 14 runs: 2 s each on 4 vCPUs (Intel Xeon), summing to 28 s.", "Its runs, timed or not, include those on the perfect crystal, and any on an element, but not those behind its hull of competing phases."]}}